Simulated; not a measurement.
{"formula": "LiSn2As2", "space_group": "R-3m", "property": "the elastic constants, and the bulk, shear and Young's moduli, in a hybrid", "method": {"name": "small strains in a hybrid, starting from the crystal as relaxed in r²SCANh", "program": "dft", "run_in": "r²SCANh", "as_run": ["The DFT code strained the relaxed crystal in r²SCANh. Its stresses are corrected for a coarse k-mesh by runs of r²SCAN. r²SCAN has next to no gap there, so a second coarse mesh checks that correction. With unscreened exchange a metal's shear constants may be further off."], "by_quantity": ["elastic constant C₁₁, elastic constant C₁₂, elastic constant C₁₃, elastic constant C₃₃, elastic constant C₄₄, elastic constant C₆₆: r²SCANh; from a calculation that gave no moduli"], "in_general": "The crystal is strained slightly along each independent direction, in the hybrid that relaxed it and its own magnetic order. Each cell's atoms are relaxed on a coarse k-mesh, and r²SCAN's change of stress on a fine one corrects for that, except in a magnetic or correlated insulator, or where a strain nearly closes r²SCAN's gap. The moduli are Hill's means at 0 K. The DFT code relaxes the crystal and each strained cell's atoms, and gives the stresses. Our own scripts combine them and fit the constants.", "caveats": ["Those differ slightly, which adds to the error of any difference between the runs, and can by itself fail a check.", "The real crystal has Sn in place of some of this Li. This is the ideal LiSn₂As₂."]}, "caution": "Some of these results are doubtful; see the notes after them.", "structure": {"cell": {"a": 3.974, "c": 26.144}, "sites": [["Li", "3a", 0, 0, 0], ["Sn", "6c", 0, 0, 0.2134], ["As", "6c", 0, 0, 0.4006]], "relaxed_in": "r²SCANh", "starting_structure": "a calculated one, made by putting other elements into a structure from the Materials Project or the Crystallography Open Database and relaxing it with the learned potential PET-OMat"}, "values": {"bulk_modulus_in_GPa": null, "shear_modulus_in_GPa": null, "Young's_modulus_in_GPa": null}, "notes_on_the_results": {"notes": ["The DFT code strained the relaxed crystal in r²SCANh. Its stresses are corrected for a coarse k-mesh by runs of r²SCAN. r²SCAN has next to no gap there, so a second coarse mesh checks that correction. With unscreened exchange a metal's shear constants may be further off.", "Elastic constants in GPa (atoms relaxed under strains of about 2%, x along a and y in the plane of a and b): C₁₁ = 78.6, C₁₂ = 60.8, C₁₃ = 13.4, C₃₃ = 50.7, C₄₄ = −3.5, C₁₄ = 23.1.", "The crystal is mechanically unstable, and has no moduli: a strain in the proportions ε₁ = −0.4, ε₂ = 0.4, ε₄ = 1 lowers its energy.", "The constants are rough, as the different strains' results disagree by up to 8 GPa.", "A strain moves atoms by up to 0.15 Å, so a constant may depend on the strain's size.", "With 196 k-points on the coarse mesh in place of 100, it isn't clearly stable either."], "on_the_method": {"caveats": ["The crystal is mechanically unstable, and has no moduli: a strain in the proportions ε₁ = −0.4, ε₂ = 0.4, ε₄ = 1 lowers its energy.", "The constants are rough, as the different strains' results disagree by up to 8 GPa.", "With 196 k-points on the coarse mesh in place of 100, it isn't clearly stable either."]}}, "run_times": {"this_calculation": ["r²SCAN relaxation in a fixed cell for the elastic constants, 5 runs (5 atoms, 17×17×17 k-mesh): from 54 s (5 steps) to 5.7 min (6 steps) on 16 vCPUs, summing to 15 min.", "r²SCANh relaxation in a fixed cell for the elastic constants, 4 runs (5 atoms, 100 k-points): from 2.8 min (7 steps) to 3.8 min (6 steps) on 16 vCPUs (AMD EPYC), summing to 13 min.", "r²SCAN single point for the elastic constants, 8 runs (5 atoms): from 5 s (100 k-points) to 8 s (196 k-points) on 4 vCPUs (AMD EPYC), summing to 55 s.", "r²SCAN single point for the elastic constants, 4 runs (5 atoms, 17×17×17 k-mesh): 29 to 50 s each on 16 vCPUs (Intel Xeon), summing to 2.8 min.", "r²SCANh single point for the elastic constants, 4 runs (5 atoms, 196 k-points): 50 to 91 s each on 16 vCPUs, summing to 4.9 min.", "Together these used 9.4 vCPU-hours."]}}